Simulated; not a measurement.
{"formula": "BiNi2InO6", "space_group": "R3", "property": "lattice thermal conductivity", "of": {"temperature_K": 300}, "method": {"name": "the phonons' Boltzmann equation with three-phonon, four-phonon and isotope scattering but none by spins, and wave-like tunnelling between branches, on forces from r²SCAN+U", "program": "The DFT code, phono3py 4.13 and FourPhonon 1.3, with our own scripts for the force constants", "known_error": "In our test of r²SCAN near 300 K on 44 crystals that are bonded in three dimensions, it lay typically 13% above single crystals' measured values and 50% above polycrystals', and one in ten was off by a factor of 2. None of those was a metal or a magnet, or held hydrogen."}, "notes": ["The conductivity is a mean over directions, for the perfect lattice as it is at 0 K, whether or not that survives to this temperature.", "The force constants were fitted to the forces in 142 randomly displaced supercells, with Born charges found by perturbation theory with PBEsol+U, on the crystal as relaxed in that, with a U of 6.2 eV on Ni.", "The forces are those of the ferrimagnetic state that was calculated, at 0 K. Heat that the spins carry is left out, and so is their scattering of phonons. That scattering would lower the lattice's part, above all where the spins are disordered. In our test at 300 K, MnF₂, MnO and MnTe, and NiO and Fe₂O₃ with a U, came out at 0.7 to 1.4 times their measured conductivities, but Cr₂O₃ at 3.4 times.", "The strongest bonds set the cubic forces' share, which says little of a loosely held atom.", "The carriers' medians are weighted by the heat that each mode carries, and that of the free path needn't be the product of the other two. These medians follow whichever modes still carry the heat, so more scattering can raise them.", "Branches are counted from the lowest at each wavevector.", "The phonons' mesh has 1,089 wavevectors, and a listed mode's share of the heat is that of all its equivalent wavevectors together. The modes nearest Γ also stand for the longer waves that the mesh misses, so their shares, and those of the lowest frequencies, depend on the mesh.", "Tunnelling between branches is in the conductivity, and is left out of the shares of the heat and of the medians.", "The crystal is taken as perfectly ordered, and any mixing of its elements on one kind of site, as in a solid solution, would usually lower the conductivity, and greatly if their masses differ widely.", "An element's sites are numbered in the order in which the structure lists them.", "The heat capacity and the diffusivity too are the vibrations' alone.", "Wavevectors q are in the reciprocal axes of the conventional cell.", "The vibrations are calculated without spin–orbit coupling, which can shift them with such heavy atoms.", "The remaining notes are on the crystal's structure and ground state.", "In our tests on oxides of divalent Mn or Ni, the gap in r²SCAN with a U was mostly too narrow, by up to 1.8 eV.", "r²SCAN+U can choose the wrong magnetic order, or give one to a crystal that really has none."], "values": {"conductivity_W_per_m_K": 12, "conductivity_by_axis_W_per_m_K": {"a": 12, "b": 12, "c": 12}, "isotopically_pure_conductivity_W_per_m_K": 12, "conductivity_in_100_nm_grains_W_per_m_K": 5.6, "frequency_below_which_heat_is_carried_in_100_nm_grains_cm-1": {"50%": 78, "90%": 162}, "percent_of_heat_by_the_lowest_three_branches_in_100_nm_grains": 83, "lattice_thermal_diffusivity_mm2_per_s": 4.1, "isochoric_heat_capacity_MJ_per_m3_K": 2.84, "heat_carriers": {"median_free_path_nm": 120, "median_speed_km_per_s": 2.9, "median_lifetime_ps": 32, "percent_of_heat_capacity_that_carries_half_the_heat": 0.49}, "frequency_below_which_heat_is_carried_cm-1": {"50%": 57, "90%": 108}, "percent_of_heat_by_frequency_cm-1": {"0 to 40": 30, "40 to 60": 27, "60 to 80": 18, "80 to 100": 13, "100 to 120": 4, "120 to 140": 1, "140 to 160": 2, "over 160": 5}, "percent_of_heat_by_branch": {"1": 36, "2": 22, "3": 33, "4": 1, "5": 1, "6": 1, "7 to 30": 5}, "modes_that_carry_the_most_heat": [{"branch": 3, "at": "q = (1/11, 0, 0)", "equivalent_wavevectors": 6, "frequency_cm-1": 40, "speed_km_per_s": 5.9, "lifetime_ps": 91, "percent_of_heat": 8.8}, {"branch": 1, "at": "q = (1/11, 0, 0)", "equivalent_wavevectors": 6, "frequency_cm-1": 20, "speed_km_per_s": 3.1, "lifetime_ps": 200, "percent_of_heat": 5.3}, {"branch": 3, "at": "q = (0, 0, 1/3)", "equivalent_wavevectors": 2, "frequency_cm-1": 42, "speed_km_per_s": 5.2, "lifetime_ps": 140, "percent_of_heat": 4.8}, {"branch": 1, "at": "q = (0, 1/11, 1/3)", "equivalent_wavevectors": 6, "frequency_cm-1": 30, "speed_km_per_s": 2.9, "lifetime_ps": 140, "percent_of_heat": 3.4}, {"branch": 3, "at": "q = (1/11, 0, 1/3)", "equivalent_wavevectors": 6, "frequency_cm-1": 57, "speed_km_per_s": 5.4, "lifetime_ps": 38, "percent_of_heat": 3.0}, {"branch": 1, "at": "q = (1/11, 0, 1/3)", "equivalent_wavevectors": 6, "frequency_cm-1": 30, "speed_km_per_s": 2.9, "lifetime_ps": 110, "percent_of_heat": 2.7}, {"branch": 2, "at": "q = (1/11, 0, 0)", "equivalent_wavevectors": 6, "frequency_cm-1": 21, "speed_km_per_s": 3.2, "lifetime_ps": 90, "percent_of_heat": 2.5}, {"branch": 3, "at": "q = (1/11, 1/11, 0)", "equivalent_wavevectors": 6, "frequency_cm-1": 68, "speed_km_per_s": 5.6, "lifetime_ps": 35, "percent_of_heat": 2.4}], "heat_capacity_weighted_anharmonic_linewidth_percent_of_frequency": 1.5, "cubic_forces_at_classical_thermal_displacements_percent_of_harmonic": 15, "four_phonon_percent_of_heat_carrying_phonons_scattering": 3, "tunnelling_percent_of_conductivity": 2}, "structure": {"cell": {"a": 5.318, "c": 14.183}, "sites": [["Bi", "3a", 0, 0, 0], ["Ni", "3a", 0, 0, 0.2054], ["Ni", "3a", 0, 0, 0.7039], ["In", "3a", 0, 0, 0.494], ["O", "9b", 0.0382, 0.3579, 0.2731], ["O", "9b", 0.0477, 0.688, 0.7716]], "relaxed_in": "r²SCAN+U (U = 2.4 eV on Ni)", "starting_structure": "a calculated one from the Alexandria database"}, "ground_state": {"method": "r²SCAN+U", "program": "dft", "energy_above_hull_meV_per_atom": 0, "magnetic_order": "ferrimagnetic"}, "notes_on_the_results": {"notes": ["The conductivity would be 3% higher without four-phonon scattering, and unchanged in the relaxation-time approximation.", "Our own correction for the longest sound waves, which phono3py's mesh samples poorly, gives 16% of the conductivity.", "The grains' walls are taken to scatter every phonon. The conductivity in grains includes 0.20 W/(m K) of tunnelling, which was calculated again with the walls' scattering added to the modes' widths.", "By the fitted force constants, the lowest optical mode at Γ is 143 cm⁻¹, moving the atoms mostly along c, with 42% of its kinetic energy on In, 30% on Bi and 25% on Ni (16% on Ni2); and the lowest mode of the waves that double the cell, at q = (0, 1/2, 1), is 87 cm⁻¹, with 52% of its kinetic energy on Bi, 27% on In, 11% on Ni and 10% on O. A mode can be low because its atoms are heavy, so these shares needn't show which atom is held most loosely.", "A separate calculation of its harmonic spectrum, by frozen waves, found no imaginary mode at its own wavevectors.", "The remaining notes are on the crystal's structure and ground state.", "Its opposed Ni moments are equal, as in an antiferromagnet, and it counts as ferrimagnetic only because no symmetry relates their sites."]}, "run_times": {"this_property": ["Drawing of randomly displaced supercells: 2 s on 4 vCPUs (AMD EPYC).", "r²SCAN+U single point, 146 runs (spin-polarised): from 10 s (40 atoms, 9 k-points) to 35 s (50 atoms, 20 k-points) on 16 vCPUs, summing to 44 min.", "PBEsol+U single point, 3 runs (10 atoms, spin-polarised): from 10 s (98 k-points) to 29 s (400 k-points) on 4 vCPUs (AMD EPYC), summing to 61 s.", "PBEsol+U relaxation (10 atoms, 196 k-points, spin-polarised, 4 steps): 11 s on 16 vCPUs (AMD EPYC).", "PBEsol+U single point with band energies (10 atoms, 7×7×7 k-mesh, bands at 173 k-points, spin-polarised): 18 s on 16 vCPUs (AMD EPYC).", "PBEsol+U single point with band energies (10 atoms, 7×7×7 k-mesh, bands at 25 k-points, spin-polarised): 22 s on 4 vCPUs (AMD EPYC).", "PBEsol+U DFPT permittivity and Born charges with their ground state (10 atoms, 7×7×7 k-mesh, further k-points of its own for the field's response, spin-polarised): 67 s on 16 vCPUs (AMD EPYC).", "phono3py and FourPhonon, phonon Boltzmann transport with three-phonon scattering and randomly sampled four-phonon processes, after a fit of force constants to given forces (10 atoms, 1,089 three-phonon q-points): 4.2 min on 16 vCPUs (AMD EPYC).", "Together these used 13 vCPU-hours."]}}